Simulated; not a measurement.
{"formula": "BaTm2CuO5", "space_group": "Pnma", "property": "relaxed structure and ground state", "method": {"name": "r²SCAN+U (U = 3 eV on Cu)", "program": "our DFT code", "in_general": "The crystal is relaxed with density functional theory in our DFT code, a plane-wave PAW code, using r²SCAN+U, with spin. That is r²SCAN, a meta-GGA functional, with Dudarev's U of 1.4 eV on Ti, 1 eV on V, 1 eV on Cr, 1.7 eV on Mn, 2.5 eV on Fe, 2.3 eV on Co, 2.4 eV on Ni, 2.7 eV on Mo, 3 eV on W and 3 eV on Cu. DFT starts from a learned potential's guess (PET-MAD or PET-OMat) where that lies near the starting structure, and from the starting structure too where the guess goes far. A few collinear magnetic orders are tried wherever a moment survives, and the relaxation keeps the starting symmetry unless such an order, or an order of the orbitals, lowers it. All this is at 0 K, for perfectly ordered crystals, without zero-point energy, spin–orbit coupling or long-range dispersion forces. Each U acts on the metal's d orbitals, made orthogonal to its neighbours' orbitals. Shinagawa et al. fitted the values to oxides' enthalpies and cathodes' voltages (2026, arXiv:2611.35542), and we refitted V's and Fe's to measured enthalpies, since theirs act on other orbitals and are too strong on these. With a U the d electrons can settle in several states. So where a magnetic ion's electrons have a choice of orbitals, or a magnet has little or no gap, our DFT code searches for the lowest state within the cell. Where its orbitals have less symmetry than the crystal, the atoms are free to follow. Bonding puts some charge into orbitals that are formally empty, most often under 0.4 of an electron for each orbital and spin, but up to about 0.75 in those that point at the anions around trivalent or tetravalent Mn or Ni. So a d shell's printed occupations add up to more than its ion's count, by about 0.3 for a divalent ion in an oxide, 1 for a trivalent one, 2 for a tetravalent one, and 2 to 4.5 where it is formally empty. Cu's U is our own, since Shinagawa et al.'s fit couldn't tell it from zero. We chose 3 eV since it fits the measured enthalpies of Cu's mono- and dihalides together, and suits its oxides' gaps. Monovalent Cu's occupations add up to a little under 10, and trivalent Cu's can come close to divalent Cu's.", "caveats": ["Tm's empty 4f level may really lie below the conduction band, and narrow the gap.", "Holding 4f in the core leaves false steps in formation energy. Beyond La's own error against measurement, our sesquioxides in plain r²SCAN are bound too weakly by 0.4 eV for each Pr, 0.25 for Nd and 0.1 for Sm, and too strongly by up to 0.1 for Tb to Er and 0.2 for Tm.", "The steps are smaller in alloys. The energy above competing phases mostly cancels these steps. A frozen 4f shell overstates the lanthanides' contraction. In our r²SCAN tests against measured cells, insulators' volumes were typically 2% too large with Pr or Nd and 1 to 2% too small with Dy to Tm, against 0.5% too large with Y, La or Lu.", "The reference energies of O₂, F₂, Cl₂ and each metal with a U, and most values of U, were fitted to measured formation enthalpies, which may have included this crystal's.", "Copper's U was chosen here to suit its halides' measured enthalpies and its oxides' gaps, which may have included this crystal's.", "Our PAW files hold the 4f electrons of Tm in the core, as those of a trivalent ion, so its 4f moments and levels are left out unless a method treats that shell by name."]}, "notes": ["Tm is calculated as trivalent, with its 4f electrons held in the core, so their moment and levels are left out. Its PAW file is pslibrary's, regenerated by Quantum ESPRESSO 7.5's atomic code with an added f projector that was set by agreement with VASP.", "Holding 4f in the core leaves false steps in formation energy. Beyond La's own error against measurement, our sesquioxides in plain r²SCAN are bound too weakly by 0.4 eV for each Pr, 0.25 for Nd and 0.1 for Sm, and too strongly by up to 0.1 for Tb to Er and 0.2 for Tm. Gd's and Lu's, with 4f in the valence, are 0.15 and 0.2 too weak on that scale. The steps are smaller in alloys. The energy above competing phases mostly cancels these steps. A frozen 4f shell overstates the lanthanides' contraction. In our r²SCAN tests against measured cells, insulators' volumes were typically 2% too large with Pr or Nd and 1 to 2% too small with Dy to Tm, against 0.5% too large with Y, La or Lu. Tm's empty 4f level may really lie below the conduction band, and narrow the gap."], "caution": "Some of these results are doubtful; see the notes after them.", "structure": {"cell": {"a": 12.016, "b": 5.597, "c": 7.042}, "sites": [["Ba", "4c", 0.0957, 0.25, 0.0706], ["Tm", "4c", 0.212, 0.25, 0.6168], ["Tm", "4c", 0.4261, 0.25, 0.8979], ["Cu", "4c", 0.3398, 0.25, 0.2862], ["O", "4c", 0.3986, 0.25, 0.5855], ["O", "8d", 0.0677, 0.5043, 0.6622], ["O", "8d", 0.2274, 0.0025, 0.3592]], "relaxed_in": "r²SCAN+U (U = 3 eV on Cu)", "starting_structure": "a calculated one from the Materials Project", "before_relaxation": {"space_group": "Pnma", "cell": {"a": 12.129, "b": 5.649, "c": 7.139}, "sites": [["Ba", "4c", 0.0961, 0.25, 0.0691], ["Tm", "4c", 0.213, 0.25, 0.6134], ["Tm", "4c", 0.4261, 0.25, 0.8972], ["Cu", "4c", 0.3392, 0.25, 0.2818], ["O", "4c", 0.3989, 0.25, 0.5869], ["O", "8d", 0.0682, 0.5034, 0.6592], ["O", "8d", 0.2277, 0.0021, 0.3574]]}}, "values": {"volume_Å3_per_atom": 13.16, "density_g_per_cm3": 8.68, "band_gap_eV": 2.15, "least_direct_gap_eV": 2.15, "magnetic_order_without_4f_moments": "antiferromagnetic", "net_spin_moment_without_4f_moments_μB_per_formula_unit": 0.0, "largest_atomic_spin_moment_without_4f_moments_μB": 0.65}, "notes_on_the_results": {"notes": ["Relaxed BaTm₂CuO₅: space group Pnma, 36 atoms in the primitive cell, 13.16 Å³ per atom, 8.68 g/cm³", "Neighbours: Ba has 11 O at 2.61 to 3.23 Å and 2 Cu at 3.24 and 3.30 Å. Tm1 has 7 O at 2.25 to 2.33 Å. Tm2 has 7 O at 2.22 to 2.34 Å and 1 Cu at 2.92 Å. Cu has 5 O (2 at 1.97, 2 at 2.00 and 1 at 2.22 Å) and 2 Tm at 2.79 and 2.92 Å [CuO₅ square pyramid]. O1 has 1 Cu at 2.22 Å, 2 Tm at 2.22 and 2.25 Å and 3 Ba (1 at 2.61 and 2 at 2.80 Å). O2 and O3 have 1 Cu at 1.97 to 2.00 Å, 3 Tm at 2.26 to 2.34 Å and 2 Ba at 2.92 to 3.23 Å. The shortest Tm–Tm distance is 3.25 Å, Ba–Tm 3.49 Å and Ba–Ba 3.76 Å.", "Formation energy: −3.148 eV per atom, from bcc Ba (space group Im-3m), hcp Tm (space group P6_3/mmc; taken without spin, though weak 5d moments would lower it by about 25 meV per atom), Cu's fitted energy and O₂'s fitted energy.", "Magnetism: antiferromagnetic, with no net moment. Spins are opposed in half of the Cu–Cu pairs at 4.99 Å and in all at 5.60 Å. The spins form alternating (011) layers, 4.4 Å apart. The moments within atomic spheres, whose radii are about 0.4 of each atom's shortest bond and so grow with it, are Cu ±0.65, O2 ±0.08, O3 ±0.08 μB. Tm's 4f moment is left out, since its 4f electrons are held in the core.", "This is the lowest state found from 14 collinear starts. On the structure relaxed from parallel spins, rougher runs with fewer k-points give the states these energies in meV per Cu, by the share of Cu–Cu pairs that are opposed: this order (half at 4.99 Å, all at 5.60 Å, half at 5.63 Å, none at 6.03 Å and all at 7.04 Å), −7.8; half at 4.99 Å, all at 5.60 Å, half at 5.63 Å, none at 6.03 Å and none at 7.04 Å, −7.8; none at 4.99 Å, none at 5.60 Å, all at 5.63 Å, all at 6.03 Å and none at 7.04 Å, −5.8; half at 4.99 Å, all at 5.60 Å, half at 5.63 Å, half at 6.03 Å and all at 7.04 Å, −5.2; all at 4.99 Å, none at 5.60 Å, none at 5.63 Å, all at 6.03 Å and none at 7.04 Å, −4.6; parallel, 0. With the full k-points, and relaxed only where that promised a gain, this state lies 7.8 meV per Cu below parallel spins. Relaxing this order promised next to no gain, so its structure is the one to which the parallel start relaxed. The list leaves out further states, from −5.2 up.", "Occupations of the d shells' natural orbitals, out of 1 for each spin, with U = 3 eV on Cu: Cu, majority 1.00 × 2, 0.99 × 2, 0.98 and minority 1.00 × 2, 0.99, 0.98, 0.40.", "These electrons may settle in several states, and this is the lowest that a search found in this cell.", "Band gap (r²SCAN+U): 2.15 eV, direct. That is in the zone of the magnetic cell, which is twice as large as the crystal's primitive cell and folds its bands."]}, "run_times": {"this_calculation": ["The learned potential PET-OMat, first guess at the structure, which DFT may not use (36 atoms): 10 s on 4 vCPUs (AMD EPYC).", "Our DFT code, r²SCAN+U single point, 18 runs (spin-polarised): from 12 s (36 atoms, 18 k-points, light settings) to 71 s (72 atoms, 9 k-points, light settings) on 16 vCPUs, summing to 10 min.", "Our DFT code, r²SCAN+U single point, 6 runs (36 atoms, light settings): from 19 s (18 k-points) to 45 s (18 k-points, spin-polarised) on 4 vCPUs (AMD EPYC), summing to 3.2 min.", "Our DFT code, r²SCAN+U search for the lowest filling of the orbitals (36 atoms, 8 k-points, spin-polarised, light settings): 55 s on 4 vCPUs (AMD EPYC).", "Our DFT code, r²SCAN+U search for the lowest filling of the orbitals (72 atoms, 4 k-points, spin-polarised, light settings): 25 s on 16 vCPUs (AMD EPYC).", "Our DFT code, r²SCAN+U relaxation (36 atoms, 24 k-points, spin-polarised, 5 steps): 33 s on 16 vCPUs (Intel Xeon).", "Our DFT code, r²SCAN+U single point with band energies, 3 runs (72 atoms, 48 k-points, spin-polarised): from 2.4 min (bands at 42 k-points) to 3.8 min (bands at 46 k-points) on 16 vCPUs, summing to 9.2 min.", "Together these used 5.7 vCPU-hours."]}}